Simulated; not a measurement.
{"formula": "Zr3Ni6Al2", "space_group": "Im-3m", "property": "relaxed structure and formation energy", "method": {"name": "r²SCAN", "program": "dft", "known_error": "On alloys and other crystals with few anions or none in our tests, it missed measured formation enthalpies by 0.05 eV per atom and volumes by 1.5% on average. Its competing phases and elements may have used any of our builds. Put on one zero, their energies agreed within 0.13 meV per atom in nine of ten, but about one magnetic run in fifty ended in another state."}, "notes": ["A learned potential took the relaxation's first steps, and DFT finished it. No distortion of lower symmetry was looked for, except any that an order of spins or orbitals brings, so the crystal may be unstable against one.", "The hull is built from a list of measured and predicted phases of these elements, in the same method. Most of those were relaxed by a learned potential and then loosely by DFT, which in a few left the potential's cell as it was.", "In our tests the cohesive energies of 22 transition metals missed by 0.4 eV per atom on average, and a compound carries its elements' errors in proportion.", "The states at the Fermi level are averaged over about 0.1 eV.", "The formation energy is relative to ω-Zr (lower in r²SCAN than its usual form), ferromagnetic fcc Ni and fcc Al.", "Our list of phases has no other structure of this formula, so none was compared."], "structure": {"cell": {"a": 8.542}, "sites": [["Zr", "12e", 0.2793, 0, 0], ["Ni", "24h", 0, 0.3417, 0.3417], ["Al", "8c", 0.25, 0.25, 0.25]], "relaxed_in": "r²SCAN", "before_relaxation": {"source": "a calculated one from the Alexandria database", "space_group": "Im-3m", "cell": {"a": 8.607}, "sites": [["Zr", "12e", 0.2768, 0, 0], ["Ni", "24h", 0, 0.3422, 0.3422], ["Al", "8c", 0.25, 0.25, 0.25]]}}, "values": {"formation_energy_eV_per_atom": -0.572, "energy_above_hull_meV_per_atom": 14, "cohesive_energy_eV_per_atom": 5.32, "band_gap_eV": 0.0, "states_at_fermi_level_per_eV_per_atom": 0.76, "unenhanced_sommerfeld_coefficient_mJ_per_K2_per_mol_of_atoms": 1.78, "density_g_per_cm3": 7.25, "volume_Å3_per_atom": 14.16, "magnetic_order": "none", "dimensions_of_bonding": 3, "is_polar": false, "nearest_neighbours_Å": {"Ni–Al": 2.41, "Zr–Ni": 2.68}, "neighbours": {"Zr": "8 Ni (4 at 2.68 and 4 at 2.97 Å), 4 Al at 3.03 Å and 4 Zr at 3.37 Å", "Ni": "2 Al at 2.41 Å, 6 Ni (4 at 2.47 and 2 at 2.70 Å) and 4 Zr (2 at 2.68 and 2 at 2.97 Å)", "Al": "6 Ni at 2.41 Å and 6 Zr at 3.03 Å [icosahedron]"}, "lowest_mixture_of_other_formulas": [{"formula": "Ni2ZrAl", "space_group": "P6_3/mmc", "share_of_atoms": 0.727, "formation_energy_eV_per_atom": -0.639, "structure_is_from": "OQMD"}, {"formula": "ZrNi3", "space_group": "P6_3/mmc", "share_of_atoms": 0.182, "formation_energy_eV_per_atom": -0.441, "structure_is_from": "the Materials Project"}, {"formula": "ZrNi", "space_group": "Cmcm", "share_of_atoms": 0.091, "formation_energy_eV_per_atom": -0.456, "structure_is_from": "the Materials Project"}], "energy_above_that_mixture_meV_per_atom": 14}, "notes_on_the_results": {"notes": ["The relaxed crystal is itself among the listed phases, one from Alexandria.", "No lower state came from starting with parallel or opposed spins."]}, "run_times": {"relaxation_and_ground_state": ["The learned potential PET-OMat, first guess at the structure, which DFT may not use (22 atoms): 8 s on 4 vCPUs (AMD EPYC).", "r²SCAN single point, 12 runs: from 5 s (22 atoms, 128 k-points, light settings) to 1.9 min (44 atoms, 64 k-points, spin-polarised, light settings) on 4 vCPUs, summing to 6.3 min.", "r²SCAN single point (44 atoms, 54 k-points, spin-polarised, light settings): 14 s on 16 vCPUs (AMD EPYC).", "r²SCAN relaxation (22 atoms, 5×5×5 k-mesh, 5 steps): 17 s on 4 vCPUs (Intel Xeon 6975P-C).", "r²SCAN single point with band energies (22 atoms, 6×6×6 k-mesh, bands at 47 k-points): 36 s on 4 vCPUs (Intel Xeon).", "Together these used 33 vCPU-minutes."]}}